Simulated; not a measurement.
{"formula": "RbPb2NpCl8", "space_group": "Pmmm", "property": "a calculation that gave no result", "of": {"calculation": "an absorption spectrum", "settings": {"gap": "HSE06", "wavelength": 589, "thickness": 500}}, "method": {"name": "an absorption spectrum, for the crystal as relaxed in r²SCAN+rVV10", "program": "dft"}, "notes": ["The remaining notes are on the crystal's structure and ground state.", "A partly filled 5f shell has several states in r²SCAN, and a calculation can end in one that is up to 0.1 eV per atom above the lowest, with another gap and another ranking of the magnetic orders.", "The ground state's moments on neptunium are the spins alone, without the orbital moments that spin–orbit coupling brings. The real moments on neptunium, and their order, may be quite different, or they may vanish.", "With moments on an open 5f shell, the gap in r²SCAN+rVV10 was typically one to two thirds of HSE06's in our tests, both without spin–orbit coupling, which may narrow them.", "With spin–orbit coupling a gap in r²SCAN+rVV10 is usually too narrow, so it needn't be nearer the real one than the gap without.", "r²SCAN+rVV10 can choose the wrong magnetic order, or give one to a crystal that really has none."], "caution": "The crystal's structure or ground state is in some doubt; see the notes after the results.", "structure": {"cell": {"a": 4.982, "b": 7.111, "c": 9.724}, "sites": [["Rb", "1a", 0, 0, 0], ["Pb", "2t", 0.5, 0.5, 0.2396], ["Np", "1c", 0, 0, 0.5], ["Cl", "2o", 0.5, 0.2699, 0], ["Cl", "2p", 0.5, 0.2231, 0.5], ["Cl", "4u", 0, 0.2558, 0.2757]], "relaxed_in": "r²SCAN+rVV10", "starting_structure": "a calculated one from the Alexandria database"}, "ground_state": {"method": "r²SCAN+rVV10", "program": "dft", "energy_above_hull_meV_per_atom": 54, "magnetic_order": "ferromagnetic", "kind_of_order_is_decided_in_this_method": false}, "notes_on_the_results": {"notes": ["The electrons settled in another state when the spectrum was calculated.", "The remaining notes are on the crystal's structure and ground state.", "The crystal's relaxation moved far from the starting structure.", "The crystal's relaxation began in space group P2/m with 12 atoms in the primitive cell, and ended within 0.03 Å of the higher symmetry of space group Pmmm.", "The magnetic order is undecided, since the lowest states are too close to rank with confidence."]}, "run_times": {"this_calculation": ["r²SCAN+rVV10 single point with independent-particle optics (12 atoms, 120 k-points, 74 empty bands, k·p interpolation between the k-points, spin-polarised): 23 min on 16 vCPUs (Intel Xeon)."]}}